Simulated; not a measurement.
{"formula": "Sr8Ag3Au2", "space_group": "Cmmm", "property": "Mössbauer parameters", "of": {"nucleus": "197Au"}, "method": {"name": "r²SCAN", "program": "dft", "known_error": "Those of linear gold(I) were 11 to 38% too small, and those of square-planar gold(III) up to 1.9 mm/s off, most of all where the measured one is near zero."}, "notes": ["Spin–orbit coupling is left out, which can move the gradients at and beside Au. In our tests it moved some heavy elements' by next to nothing, and Bi's in Bi₂Se₃ by over half.", "The line was fitted to shifts from −1.47 to +2.45 mm/s, so one outside that range may be further off."], "structure": {"cell": {"a": 10.908, "b": 15.411, "c": 5.46}, "sites": [["Sr", "4i", 0, 0.1264, 0], ["Sr", "4i", 0, 0.374, 0], ["Sr", "8q", 0.2484, 0.3738, 0.5], ["Ag", "2c", 0.5, 0, 0.5], ["Ag", "4g", 0.2505, 0, 0], ["Au", "4j", 0, 0.2476, 0.5]], "relaxed_in": "r²SCAN", "starting_structure": "a calculated one from the Alexandria database"}, "values": {"sites": {"Au": {"isomer_shift_mm_per_s": null, "quadrupole_splitting_mm_per_s": -0.24, "Vzz_1e21_V_per_m2": -2.19, "asymmetry": 0.47, "Vzz_axis": "along b"}}}, "ground_state": {"method": "r²SCAN", "program": "dft", "energy_above_hull_meV_per_atom": 79, "magnetic_order": "none"}, "notes_on_the_results": {"notes": ["The parameters are for atoms at rest. Velocities are for the γ ray of 77.3 keV. The splitting has the sign of eQVzz, for the ground level's tabulated quadrupole moment Q of +547 mb (Stone, IAEA, INDC(NDS)-0833, 2021).", "At Au the isomer shift comes out as +6.81 mm/s.", "At Au, a coarser mesh of k-points changes the quadrupole splitting by 0.03 mm/s.", "By Löwdin's projections in the DFT code, Au's d orbitals hold 9.69 electrons, and dxy + dx²−y² − (dxz + dyz)/2 − dz² is −0.01, with z along the axis of Vzz. These counts move charge from anions to cations, so they compare only between sites with like neighbours, and to about 0.03 electron. A positive imbalance makes Vzz more positive, but uneven p orbitals, which aren't counted, often outweigh it.", "The isomer shift is against a source in Pt, from the density at the nucleus by a straight line that is fitted to the measured shifts of 12 sites. It misses those by nearly a fifth of their range, so the shift isn't given as a value."]}, "run_times": {"this_property": ["r²SCAN single point with electric field gradients (13 atoms, 432 k-points): 2.8 min on 4 vCPUs (Intel Xeon).", "r²SCAN single point with electric field gradients on a coarser k-mesh as a check (13 atoms, 224 k-points): 47 s on 4 vCPUs (Intel Xeon).", "r²SCAN single point (13 atoms, 224 k-points): 44 s on 16 vCPUs (Intel Xeon).", "Together these used 26 vCPU-minutes."]}}